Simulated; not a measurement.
{"formula": "V3Cu", "space_group": "Cmmm", "property": "relaxed structure and formation energy", "method": {"name": "r²SCAN", "program": "dft", "known_error": "On alloys and other crystals with few anions or none in our tests, it missed measured formation enthalpies by 0.05 eV per atom and volumes by 1.5% on average. Its competing phases and elements may have used any of our builds. Put on one zero, their energies agreed within 0.13 meV per atom in nine of ten, but about one magnetic run in fifty ended in another state."}, "notes": ["A learned potential took the relaxation's first steps, and DFT finished it. No distortion of lower symmetry was looked for, except any that an order of spins or orbitals brings, so the crystal may be unstable against one.", "The hull is built from a list of measured and predicted phases of these elements, in the same method. Most of those were relaxed by a learned potential and then loosely by DFT, which in a few left the potential's cell as it was.", "In our tests the cohesive energies of 22 transition metals missed by 0.4 eV per atom on average, and a compound carries its elements' errors in proportion.", "The states at the Fermi level are averaged over about 0.1 eV.", "A label such as V1 counts that element's sites, in the structure's order.", "The formation energy is relative to bcc V and fcc Cu."], "values": {"formation_energy_eV_per_atom": 0.007, "energy_above_hull_meV_per_atom": 8, "cohesive_energy_eV_per_atom": 4.47, "band_gap_eV": 0.0, "states_at_fermi_level_per_eV_per_atom": 0.86, "unenhanced_sommerfeld_coefficient_mJ_per_K2_per_mol_of_atoms": 2.02, "density_g_per_cm3": 7.04, "volume_Å3_per_atom": 12.76, "magnetic_order": "none", "dimensions_of_bonding": 3, "is_polar": false, "nearest_neighbours_Å": {"Cu–Cu": 2.48, "V–V": 2.48}, "neighbours": {"V1": "14 V at 2.48 to 3.09 Å", "V2": "10 V at 2.48 to 3.09 Å and 4 Cu (2 at 2.61 and 2 at 2.87 Å)", "Cu": "4 Cu at 2.48 Å and 8 V (4 at 2.61 and 4 at 2.87 Å)"}, "energy_above_that_mixture_meV_per_atom": 8}, "structure": {"cell": {"a": 3.086, "b": 3.894, "c": 8.494}, "sites": [["V", "2a", 0, 0, 0], ["V", "4l", 0, 0.5, 0.2519], ["Cu", "2d", 0, 0, 0.5]], "relaxed_in": "r²SCAN", "before_relaxation": {"source": "a calculated one from the Alexandria database", "space_group": "Cmmm", "cell": {"a": 3.118, "b": 3.931, "c": 8.527}, "sites": [["V", "2a", 0, 0, 0], ["V", "4l", 0, 0.5, 0.2509], ["Cu", "2d", 0, 0, 0.5]]}}, "notes_on_the_results": {"notes": ["Learned potentials relaxed some other structures of this formula and put them higher, and DFT didn't calculate them, so one may still be lower. The nearest are in space groups Pm-3n, I4/mmm and Fm-3m, and are estimated to lie about 20, 115 and 140 meV per atom higher.", "The relaxed crystal is itself among the listed phases, one from Alexandria.", "No lower state came from starting with parallel or opposed spins."]}, "run_times": {"relaxation_and_ground_state": ["The learned potential PET-OMat, first guess at the structure, which DFT may not use (4 atoms): 7 s on 4 vCPUs (AMD EPYC).", "r²SCAN single point, 12 runs: from 6 s (4 atoms, 576 k-points, light settings) to 24 s (8 atoms, 288 k-points, spin-polarised, light settings) on 4 vCPUs (AMD EPYC), summing to 2.7 min.", "r²SCAN single point (8 atoms, 384 k-points, spin-polarised, light settings): 19 s on 16 vCPUs (AMD EPYC).", "r²SCAN relaxation (4 atoms, 800 k-points, 8 steps): 22 s on 4 vCPUs (AMD EPYC).", "r²SCAN relaxation (4 atoms, 4,232 k-points, 6 steps): 19 s on 16 vCPUs (AMD EPYC).", "r²SCAN single point with band energies (4 atoms, 1,024 k-points, bands at 659 k-points): 15 s on 4 vCPUs (AMD EPYC).", "Together these used 24 vCPU-minutes."]}}